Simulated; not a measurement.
{"formula": "Na3Ca2PaTe6", "space_group": "C2/m", "property": "Bader charges", "method": {"name": "r²SCAN+rVV10, with Bader's analysis of the density", "program": "our DFT code", "known_error": "In our tests on over 100 crystals, our DFT code's and VASP's mean charges of an element differed by 0.01 e in the median, and by about 0.3 e at most, in perchlorates, where our DFT code's match a calculation with all the electrons."}, "notes": ["A Bader charge is not an oxidation state: in a salt it's usually smaller, and in an alloy it also counts how the atoms share the space.", "Our own script averages the atoms' charges, and gives any maximum of the density on a bond between two like atoms of a non-metal or metalloid to those atoms.", "The values leave out spin–orbit coupling.", "The remaining notes are on the crystal's structure and ground state.", "Few compounds of Pa have been made, so a missing competing phase is likelier than usual.", "The gap in r²SCAN+rVV10 is typically 20 to 30% too narrow, by our tests.", "With spin–orbit coupling a gap in r²SCAN+rVV10 is usually too narrow, so it needn't be nearer the real one than the gap without."], "values": {"mean_charges_e": {"Na": 0.85, "Ca": 1.46, "Pa": 1.96, "Te": -1.24}, "mean_basin_volumes_Å3": {"Na": 10.2, "Ca": 14.7, "Pa": 22.1, "Te": 49.9}}, "structure": {"cell": {"a": 7.726, "b": 13.381, "c": 7.81, "beta": 109.28}, "sites": [["Na", "2a", 0, 0, 0], ["Na", "4g", 0, 0.3297, 0], ["Ca", "4h", 0, 0.1664, 0.5], ["Pa", "2d", 0, 0.5, 0.5], ["Te", "4i", 0.2608, 0, 0.7361], ["Te", "8j", 0.2385, 0.3404, 0.7375]], "relaxed_in": "r²SCAN+rVV10", "starting_structure": "a calculated one from the Alexandria database"}, "ground_state": {"method": "r²SCAN+rVV10", "program": "our DFT code", "energy_above_hull_meV_per_atom": 0, "magnetic_order": "none"}, "run_times": {"this_property": ["Our DFT code, r²SCAN+rVV10 single point with Bader charges (12 atoms, 96 k-points): 22 s on 16 vCPUs (Intel Xeon)."]}}